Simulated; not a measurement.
{"formula": "BaAgCuF6", "space_group": "C2", "property": "magnetic ground state among collinear orders", "method": {"name": "r²SCAN+U (U = 3 eV on Cu)", "program": "dft", "known_error": "It can choose the wrong order, or give one to a crystal that really has none, and on three antiferromagnets of divalent Cu in our tests, r²SCAN with a U made the strongest coupling 1.3 to 1.9 times the measured one. Its competing phases and elements may have used one too. Put on one zero, their energies agreed within 0.13 meV per atom in nine of ten, but about one magnetic run in fifty ended in another state."}, "notes": ["The moments are spins alone, and a site's is that within a sphere whose radius is about 0.4 of its atom's shortest bond.", "A label such as F2 counts that element's sites, in the structure's order.", "Where Cu is beyond divalent, the gap and the moments can be false: r²SCAN with a U gave both to LaCuO₃, whose films are paramagnetic metals (Wang et al., arXiv:2504.07369, 2025).", "With a U, an order of the d orbitals can distort a crystal far more than it really does."], "caution": "Some of these results are doubtful; see the notes after them.", "structure": {"cell": {"a": 5.683, "b": 9.04, "c": 5.676, "beta": 92.82}, "sites": [["Ag", "2a", 0, 0, 0], ["Ba", "2b", 0, 0.3222, 0.5], ["Cu", "2a", 0, 0.6372, 0], ["F", "4c", 0.1692, 0.781, 0.1772], ["F", "4c", 0.1861, 0.4894, 0.1735], ["F", "4c", 0.2222, 0.0963, 0.2883]], "relaxed_in": "r²SCAN+U (U = 3 eV on Cu)", "starting_structure": "a calculated one from the Alexandria database"}, "values": {"magnetic_order": "ferromagnetic", "kind_of_order_is_decided_in_this_method": false, "net_moment_μB_per_formula_unit": 2.0, "magnetisation_T": 0.16, "site_moments_μB": {"Ag": 0.58, "Cu": 0.8, "F2": 0.15, "F3": 0.07, "F1": 0.07}, "list_of_orders": [{"order": "spins opposed in none of the Ag–Cu pairs at 3.10 Å, none at 3.28 Å and half of the Ag–Ag pairs at 5.68 Å", "energy_meV_per_magnetic_atom": -0.1}, {"order": "parallel spins", "energy_meV_per_magnetic_atom": 0}, {"order": "spins opposed in none of the Ag–Cu pairs at 3.10 Å, all at 3.28 Å and half of the Ag–Ag pairs at 5.68 Å", "energy_meV_per_magnetic_atom": 1.3}, {"order": "spins opposed in all of the Ag–Cu pairs at 3.10 Å, none at 3.28 Å and half of the Ag–Ag pairs at 5.68 Å", "energy_meV_per_magnetic_atom": 3.5}, {"order": "Ag opposed to Cu (spins opposed in all of the Ag–Cu pairs at 3.10 Å, all at 3.28 Å and none of the Ag–Ag pairs at 5.68 Å)", "energy_meV_per_magnetic_atom": 4.9}]}, "ground_state": {"method": "r²SCAN+U", "program": "dft", "energy_above_hull_meV_per_atom": 76}, "notes_on_the_results": {"notes": ["By their coarse meshes of k-points, the list's energies can be several meV off.", "The crystal's relaxation moved far from the starting structure.", "The crystal's relaxation began in space group P312 with 9 atoms in the primitive cell, and didn't keep that symmetry.", "The magnetic order is undecided, since the lowest states are too close to rank with confidence. One of them has opposed spins and no net moment, and the values are for another.", "No state is clearly lower than this one, of those found from 19 collinear starts. The list's distances and energies, per Ag or Cu atom, are from rougher runs with fewer k-points, on the structure relaxed from parallel spins. With the full k-points, and relaxed only where that promised a gain, the best other state lies 0.1 meV per Ag or Cu atom lower. That is so slight that parallel spins are shown by convention. The gap depends on the order: in r²SCAN+U and on the same k-points, another state, with opposed spins and no net moment, has a gap that is 0.07 eV wider. The list leaves out further states, from +1.5 up.", "The electrons with a U may settle in several states, and this is the lowest that a search found in this cell. The orbitals with a U have less symmetry than the starting structure, and the atoms were free to follow. A run that starts from free atoms' orbitals, with high parallel spins, ends instead in another insulating state. That lies 4 meV per atom above the lowest state that a search of the orbitals finds, with both on a starting guess that a learned potential had relaxed and DFT hadn't.", "The crystal has moments on Ag, which has no U, and in our tests on such compounds the gap in r²SCAN+U was typically a third of HSE06's."]}}